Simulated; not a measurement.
{"formula": "CuRu3O12", "space_group": "R3c", "property": "spontaneous polarisation and its reversal", "method": {"name": "r²SCAN, with a search for a non-polar structure from which the Berry phase could be followed, at 0 K", "program": "The DFT code, with our own scripts for that search", "known_error": "The error of these figures isn't known, since our tests against measurement counted no such run."}, "notes": ["The search went on to far references, which take a large shear, or a shift of over 1.2 Å for some atom or 0.56 Å as a root mean square.", "Of six far references that were found, DFT was given only the one that a learned potential, PET-OMat, chose after relaxing each itself. No value here is the potential's.", "The remaining notes are on the crystal's structure and ground state.", "r²SCAN binds monovalent Cu in oxides too weakly against divalent Cu and the metal, by about 0.1 eV for each Cu atom in our test against measurement. So it makes Cu₂O unstable against CuO and Cu, though the real one is stable.", "r²SCAN can choose the wrong magnetic order, or give one to a crystal that really has none."], "caution": "The crystal's structure or ground state is in some doubt; see the notes after the results.", "values": {"spontaneous_polarisation_μC_per_cm2": null, "switching_barrier_upper_bound_meV_per_atom": null, "polar_well_depth_upper_bound_meV_per_atom": null, "ideal_switching_field_upper_bound_MV_per_cm": null}, "structure": {"cell": {"a": 8.558, "c": 27.471}, "sites": [["Cu", "6a", 0, 0, 0], ["Ru", "18b", 0.0222, 0.4043, 0.254], ["O", "18b", 0.1158, 0.2298, 0.5386], ["O", "18b", 0.1399, 0.3739, 0.8983], ["O", "18b", 0.1954, 0.4246, 0.2883], ["O", "18b", 0.235, 0.4459, 0.6226]], "relaxed_in": "r²SCAN", "starting_structure": "a calculated one from the Alexandria database"}, "ground_state": {"method": "r²SCAN", "program": "dft", "energy_above_hull_meV_per_atom": 103, "magnetic_order": "ferrimagnetic", "kind_of_order_is_decided_in_this_method": false}, "notes_on_the_results": {"notes": ["This run failed a check, so its figures are only in these notes, as calculated, and aren't given as values. In r²SCAN the crystal's own gap is only 0.06 eV, under our limit of 0.15 eV, below which a Berry phase may not be converged.", "No polarisation or barrier is given. The reference is a non-polar structure halfway to the reversed crystal, but it came out with no gap, or nearly none, which in a magnet may be a failing of the calculation. Each atom is taken straight to a nearby place of its kind in the reversed copy, so routes on which a group turns far, and most on which layers slide, aren't tried.", "Relaxed with its symmetry held, the reference has space group R-3c, and came out 2.9 meV per atom above the crystal.", "With its own axes and origin, it has a = 9.248 Å and c = 24.659 Å, with Cu at 6b (0, 0, 0), Ru at 18e (0.4544, 0, 0.25), O at 36f (0.033, 0.2591, 0.8717) and O at 36f (0.0351, 0.1952, 0.0473).", "Another reference, in space group R-3m, lies 193 meV per atom above the crystal. It gives no polarisation, since it came out with no gap, or nearly none, which in a magnet may be a failing of the calculation.", "The calculations for the lowest reference didn't settle, so no depth is given for the polar well.", "A far one, in space group R-3c, lies 122 meV per atom above the crystal. It gives no polarisation, since its moments aren't the crystal's.", "The remaining notes are on the crystal's structure and ground state.", "The magnetic order is undecided, since the lowest states are too close to rank with confidence.", "In r²SCAN, a gap as narrow as this crystal's is often half the real one, or less."]}, "run_times": {"this_property": ["r²SCAN relaxation, 7 runs (32 atoms, spin-polarised): from 14 s (4×4×4 k-mesh, 2 steps) to 2.3 min (108 k-points, 17 steps) on 16 vCPUs (AMD EPYC), summing to 6.1 min.", "r²SCAN single point, 2 runs (32 atoms, spin-polarised): 32 s (162 k-points) and 38 s (196 k-points) on 16 vCPUs (AMD EPYC).", "The learned potential PET-OMat, screening of polarisation-switching paths (32 atoms, 6 paths): 2.2 min on 4 vCPUs (AMD EPYC).", "r²SCAN single point with band energies, 2 runs (32 atoms, 4×4×4 k-mesh, spin-polarised): 26 s (bands at 11 k-points) and 47 s (bands at 40 k-points) on 16 vCPUs (AMD EPYC).", "Together these used 2.4 vCPU-hours."]}}